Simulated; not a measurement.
{"formula": "ScRhGa3", "space_group": "Pm-3m", "property": "orbital make-up of the electronic states", "method": {"name": "r²SCAN, with Löwdin's projections of the states", "program": "our DFT code", "known_error": "In our tests on 61 crystals, our DFT code and VASP agreed within 0.05 eV on a centre and 1 point on a share nine times in ten, but another choice of orbitals often changes a share by 10 to 60% of itself, and typically moves a centre by 0.1 eV, or by 0.3 for an early metal's d and 0.7 for a metal's p."}, "notes": ["Our DFT code projects the states on free atoms' orbitals, made orthogonal by Löwdin's method, and our own script averages over energy, so counts and shares are approximate.", "A shell's centre is the mean energy of the middle 80% of its filled states, over all its element's atoms, and its marks are the means around their 10% and 90% points. Its count includes its share of the bonds, so a formally empty shell has one too.", "Energies are from the Fermi level, and states are counted down to −12 eV, or −17 for Sc 3d, Ga 4s and Ga 4p. A shell may have gaps between its marks, so its centre is a mean and needn't be a level. Weight in a distant band can pull a mark far out, and the centre too.", "Densities of states are of both spins, and are converged to about 5%, except beside narrow peaks and in dips. Those at the Fermi level are averaged over about 0.1 eV, so beside a steep edge they take in its tail.", "The rest of the states lies in shells that aren't named, such as most elements' outer s, or in no orbital, as between the atoms. Most metals' empty p shells aren't projected on, so their neighbours' counts and shares take in part of that weight.", "The d shell of Sc is wide enough to take in part of the neighbours' states, so its weight in the filled states and at the Fermi level can be too high."], "structure": {"cell": {"a": 6.219}, "sites": [["Sc", "3c", 0, 0.5, 0.5], ["Rh", "3d", 0.5, 0, 0], ["Ga", "1b", 0.5, 0.5, 0.5], ["Ga", "8g", 0.2175, 0.2175, 0.2175]], "relaxed_in": "r²SCAN", "starting_structure": "a calculated one, made by putting other elements into a structure from the Materials Project or the Crystallography Open Database and relaxing it with the learned potential PET-OMat"}, "values": {"filled_shells": {"Sc 3d": {"electrons_per_atom": 2.0, "centre_eV": -2.37, "lower_mark_eV": -6.5, "upper_mark_eV": -0.3}, "Rh 4d": {"electrons_per_atom": 8.3, "centre_eV": -3.07, "lower_mark_eV": -5.2, "upper_mark_eV": -1.4}, "Ga 4s": {"electrons_per_atom": 1.1, "centre_eV": -7.04, "lower_mark_eV": -9.8, "upper_mark_eV": -2.7}, "Ga 4p": {"electrons_per_atom": 2.1, "centre_eV": -3.78, "lower_mark_eV": -8.2, "upper_mark_eV": -0.9}}, "states_at_the_fermi_level_per_eV_per_atom": 0.4, "mean_states_per_eV_per_atom_in_ranges_from_the_fermi_level": {"−1.5 to 0 eV": 0.4, "−0.3 to 0 eV": 0.47, "0 to 0.3 eV": 0.32, "0 to 1.5 eV": 0.39}, "shares_at_the_fermi_level_percent": {"Ga 4p": 31, "Sc 3d": 30, "Rh 4d": 28, "Ga 4s": 9, "the rest": 2}, "states_at_the_fermi_level_per_eV_per_atom_of_its_element": {"Sc 3d": 0.6, "Rh 4d": 0.56, "Ga 4s": 0.062, "Ga 4p": 0.21}}, "ground_state": {"method": "r²SCAN", "program": "our DFT code", "energy_above_hull_meV_per_atom": 18, "magnetic_order": "none"}, "notes_on_the_results": {"notes": ["Within 1.5 eV of the Fermi level the density of states, per eV and atom and averaged over about 0.1 eV, is highest (0.95) at the upper end of that range. Within 1.5 eV of the Fermi level it is lowest (0.18) at +1.25 eV."]}, "run_times": {"this_property": ["Our DFT code, r²SCAN single point with density of states (15 atoms, 6×6×6 k-mesh, 11×11×11 k-mesh for the density of states): 15 s on 16 vCPUs (AMD EPYC)."]}}